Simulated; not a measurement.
{"formula": "PtSO4", "space_group": "I222", "property": "band gap", "method": {"name": "HSE06, without phonons or spin–orbit coupling, but for the values that name the coupling", "program": "dft", "known_error": "We have no test on such crystals, and in our tests on nine compounds of Pd, Pt or Ir without moments, none an oxide, fluoride or chloride, HSE06 missed the measured gap by 0.3 eV on average, either way."}, "notes": ["If this gap lies between the filled and the empty d levels of Pt, excitations within that shell can absorb light far below it.", "The change that spin–orbit coupling makes to the gap is from HSE06 made self-consistent with it.", "Coordinates of k are in the reciprocal axes of the conventional cell."], "caution": "The crystal's structure or ground state is in some doubt; see the notes after the results.", "structure": {"cell": {"a": 3.967, "b": 8.239, "c": 9.764}, "sites": [["Pt", "4i", 0, 0, 0.2691], ["S", "2a", 0, 0, 0], ["S", "2d", 0, 0.5, 0], ["O", "8k", 0.2116, 0.0975, 0.9031], ["O", "8k", 0.2125, 0.3893, 0.0849]], "relaxed_in": "r²SCAN+rVV10", "starting_structure": "a calculated one from the Open Quantum Materials Database"}, "values": {"band_gap_eV": 3.59, "gap_type": "indirect", "valence_top_at": "zone-boundary point k = (0.5, 0.5, 0)", "conduction_bottom_at": "Γ", "least_direct_gap_eV": 3.76, "least_direct_gap_at": "Γ", "band_gap_with_spin_orbit_eV": 3.43, "least_direct_gap_with_spin_orbit_eV": 3.56}, "ground_state": {"method": "r²SCAN+rVV10", "program": "dft", "energy_above_hull_meV_per_atom": 111, "band_gap_eV": 2.05, "band_gap_with_spin_orbit_eV": 1.92, "magnetic_order": "none"}, "notes_on_the_results": {"notes": ["The remaining notes are on the crystal's structure and ground state.", "The crystal lies 111 meV per atom above another structure of this formula, one from OQMD in space group P4_2/m."]}, "run_times": {"this_property": ["HSE06 single point with band energies, 2 runs (12 atoms): 15 s (24 k-points, bands at 2 k-points) and 32 s (81 k-points, bands at 9 k-points) on 16 vCPUs (Intel Xeon).", "HSE06+SOC single point with band energies (12 atoms, 24 k-points, bands at 2 k-points): 1.8 min on 16 vCPUs (Intel Xeon).", "Together these used 41 vCPU-minutes."]}}